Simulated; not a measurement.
{"formula": "Sr3CaSn12", "space_group": "P4/mmm", "property": "plasma frequency and Fermi velocity", "method": {"name": "r²SCAN", "program": "The DFT code and BoltzTraP2 26.3.1", "known_error": "In our tests on 28 metals, its plasma frequencies missed the measured ones by 13% in the median and were mostly too high, most of all in the magnets Fe and FeSn, at 1.7 and 2.6 times the measured."}, "notes": ["BoltzTraP2 interpolated the bands from 15210 irreducible k-points. The sums over the Fermi surface are at 300 K, without spin–orbit coupling. The plasma frequency is Drude's, unscreened. All electrons are taken to have one mean free path λ, which isn't calculated. Correlations that make electrons heavier are left out.", "The remaining notes are on the crystal's structure and ground state.", "r²SCAN puts grey tin, the reference for Sn, about 0.1 eV per atom too far below white tin, the metal (against the real difference in Mehl et al., arXiv:2010.07168). So a metal's formation energy can be about 0.1 eV too high for each Sn atom, as our fit to measured intermetallics also finds, with a wide scatter. That changes its energy above the hull only where elemental Sn is a competing phase."], "structure": {"cell": {"a": 4.817, "c": 19.297}, "sites": [["Sr", "1a", 0, 0, 0], ["Sr", "2g", 0, 0, 0.2528], ["Ca", "1b", 0, 0, 0.5], ["Sn", "1c", 0.5, 0.5, 0], ["Sn", "1d", 0.5, 0.5, 0.5], ["Sn", "2h", 0.5, 0.5, 0.2524], ["Sn", "4i", 0, 0.5, 0.1264], ["Sn", "4i", 0, 0.5, 0.3794]], "relaxed_in": "r²SCAN", "starting_structure": "a calculated one from the Alexandria database"}, "values": {"plasma_frequency_eV": 4.44, "rms_fermi_velocity_1e5_m_per_s": 9.16, "resistivity_times_mean_free_path_1e-16_ohm_m2": 24.7, "lowest_plasma_frequency_eV": 4.43, "highest_plasma_frequency_eV": 4.46, "resistivity_times_mean_free_path_along_best_axis_1e-16_ohm_m2": 24.7, "resistivity_times_mean_free_path_along_worst_axis_1e-16_ohm_m2": 24.7}, "ground_state": {"method": "r²SCAN", "program": "dft", "energy_above_hull_meV_per_atom": 75, "magnetic_order": "none"}, "notes_on_the_results": {"notes": ["The plasma frequency is 4.43 eV in the ab plane and 4.46 along c, with a root mean square of 4.44. On their own k-mesh, these sums have 0.25 states per eV and atom at the Fermi level."]}, "run_times": {"this_property": ["r²SCAN single point with band energies, 28 runs (16 atoms, 98 k-points): from 11 s (bands at 30 k-points) to 2.6 min (bands at 1,521 k-points) on 16 vCPUs (AMD EPYC), summing to 39 min.", "BoltzTraP2, band interpolation and Boltzmann transport, 6 runs (16 atoms, 9 bands): from 5 s (30 irreducible k-points) to 39 s (2,175 irreducible k-points) on 4 vCPUs (AMD EPYC), summing to 84 s.", "BoltzTraP2, band interpolation and Boltzmann transport, 2 runs (16 atoms, 9 bands): 2.7 min (5,740 irreducible k-points) and 23 min (15,210 irreducible k-points) on 32 vCPUs.", "Together these used 25 vCPU-hours."]}}